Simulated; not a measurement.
{"formula": "MnCO3", "space_group": "P2/c", "property": "relaxed structure and formation energy", "method": {"name": "r²SCAN+U (U = 1.7 eV on Mn)", "program": "dft", "known_error": "On oxides and halides with a U in our tests, it missed measured formation enthalpies by 0.03 eV per atom and volumes by 1% on average. Its competing phases and elements may have used any of our builds. Put on one zero, their energies agreed within 0.13 meV per atom in nine of ten, but about one magnetic run in fifty ended in another state."}, "notes": ["The hull is built from a list of measured and predicted phases of these elements, in the same method. Most of those were relaxed by a learned potential and then loosely by DFT, which in a few left the potential's cell as it was.", "The energies of the metals with a U, and of O₂, F₂ and Cl₂, each have a shift that is fitted to measured formation enthalpies.", "A label such as O1 counts that element's sites, in the structure's order.", "The formation energy is relative to Mn's fitted energy, graphite and O₂'s fitted energy.", "A real form can lie above another if it is made at high pressure or temperature. DFT can also misrank two forms, as r²SCAN puts rutile above anatase, and hcp Co above bcc.", "Its gap is called direct or indirect in the zone of the magnetic cell, which is twice as large as the crystal's primitive cell and folds its bands.", "In our tests on oxides of divalent Mn or Ni, the gap in r²SCAN with a U was mostly too narrow, by up to 1.8 eV.", "r²SCAN+U can choose the wrong magnetic order, or give one to a crystal that really has none."], "values": {"formation_energy_eV_per_atom": -1.82, "energy_above_hull_meV_per_atom": 35, "band_gap_eV": 4.21, "gap_is_direct": false, "least_direct_gap_eV": 4.3, "density_g_per_cm3": 3.56, "volume_Å3_per_atom": 10.72, "magnetic_order": "antiferromagnetic", "kind_of_order_is_decided_in_this_method": true, "net_moment_μB_per_formula_unit": 0.0, "dimensions_of_bonding": 3, "is_polar": false, "nearest_neighbours_Å": {"C–O": 1.28, "Mn–O": 2.16}, "neighbours": {"Mn": "6 O (2 at 2.16, 2 at 2.20 and 2 at 2.23 Å)", "C": "3 O (2 at 1.28 and 1 at 1.29 Å)", "O1": "1 C at 1.29 Å and 2 Mn at 2.20 Å", "O2": "1 C at 1.28 Å and 2 Mn at 2.16 and 2.23 Å"}, "shortest_distances_of_other_pairs_Å": {"Mn–Mn": 3.54}, "lowest_mixture_of_other_formulas": [{"formula": "CO2", "space_group": "Pa-3", "share_of_atoms": 0.5, "formation_energy_eV_per_atom": -1.463, "structure_is_from": "the Materials Project"}, {"formula": "Mn3O4", "space_group": "I4_1/amd", "share_of_atoms": 0.467, "formation_energy_eV_per_atom": -2.061}, {"formula": "C", "share_of_atoms": 0.033}], "energy_above_that_mixture_meV_per_atom": -126}, "measured": ["Measured on MnCO3 (rhombohedral, R-3c): density 3.7 g/cm³ (single crystal).", "Measured on MnCO3 (hexagonal, R-3c): density 3.7 g/cm³ (298 K).", "Measured on MnCO3 (rhodochrosite, R-3c): density 3.72 g/cm³ (from X-ray cell).", "Measured on MnCO3 (rhodochrosite, R-3c): formation enthalpy -894.1 kJ/mol, or -1.853 eV/atom (298.15 K).", "Measured on MnCO3 (rhodochrosite, R-3c): formation enthalpy -894.1 kJ/mol (298.15 K).", "Measured on MnCO3 (R-3c): formation enthalpy -213.9 kcal/mol, or -1.855 eV/atom (crystalline).", "Measured on MnCO3 (R-3c): volume 10.32 Å³/atom (diffraction).", "Measured on MnCO3 (R-3c): volume 10.28 Å³/atom (diffraction)."], "structure": {"cell": {"a": 3.81, "b": 4.796, "c": 6.105, "beta": 106.09}, "sites": [["Mn", "2e", 0, 0.1864, 0.25], ["C", "2f", 0.5, 0.6858, 0.25], ["O", "2f", 0.5, 0.4174, 0.25], ["O", "4g", 0.2365, 0.1789, 0.6158]], "relaxed_in": "r²SCAN+U (U = 1.7 eV on Mn)", "before_relaxation": {"source": "a calculated one from the Open Quantum Materials Database", "space_group": "P-1", "cell": {"a": 3.245, "b": 5.084, "c": 6.086, "alpha": 97.54, "beta": 100.61, "gamma": 90.01}, "sites": [["Mn", "2i", 0.1344, 0.321, 0.255], ["C", "2i", 0.4705, 0.1996, 0.7572], ["O", "2i", 0.2397, 0.715, 0.0768], ["O", "2i", 0.2964, 0.3767, 0.6332], ["O", "2i", 0.3654, 0.9529, 0.7045]]}}, "notes_on_the_results": {"notes": ["DFT reaches this structure both by itself and after a learned potential has taken the relaxation's first steps. No distortion of lower symmetry was looked for, except any that an order of spins or orbitals brings, so the crystal may be unstable against one.", "The crystal's relaxation began in space group P-1 with 10 atoms in the primitive cell, and ended within 0.03 Å of the higher symmetry of space group P2/c.", "Through its 6 O, Mn shares edges with 2 Mn, and corners with 2 Mn (Mn–O–Mn 120°) and 6 C. Through its 3 O, C shares corners with 6 Mn.", "The crystal lies 35 meV per atom above another structure of this formula, a measured one (COD 2101387) in space group R-3c. That structure has a formation energy of −1.855 eV per atom and 10.3 Å³ per atom, and is listed with 10 atoms in its primitive cell. On its own mesh of k-points, that structure's gap is 4.4 eV in r²SCAN+U (a full calculation may find another magnetic order, and a gap that differs by about 1 eV).", "The relaxed crystal is itself among the listed phases, one from the Materials Project, and the Materials Project or the COD lists a sample in that entry's space group, which needn't be the relaxed crystal's.", "Occupations of the d shells' natural orbitals, out of 1 for each spin, with U = 1.7 eV on Mn: Mn, majority 1.00 × 2, 0.99 × 3 and minority 0.08, 0.07, 0.03, 0.02 × 2."]}, "run_times": {"relaxation_and_ground_state": ["The learned potential PET-OMat, first guess at the structure, which DFT may not use (10 atoms): 6 s on 4 vCPUs (AMD EPYC).", "r²SCAN+U single point, 8 runs (10 atoms, spin-polarised): from 8 s to 16 s (both of those: 96 k-points, light settings) on 4 vCPUs (Intel Xeon), summing to 89 s.", "r²SCAN+U single point, 18 runs (spin-polarised, light settings): from 4 s (20 atoms, 48 k-points) to 11 s (20 atoms, 160 k-points) on 16 vCPUs, summing to 1.9 min.", "r²SCAN+U relaxation, 8 runs (spin-polarised): from 3 s (10 atoms, 60 k-points, 2 steps) to 14 s (20 atoms, 48 k-points, 7 steps) on 16 vCPUs (Intel Xeon), summing to 72 s.", "r²SCAN+U single point with band energies, 3 runs (20 atoms, 160 k-points, spin-polarised): from 12 s (bands at 60 k-points) to 27 s (bands at 187 k-points) on 16 vCPUs, summing to 61 s.", "Together these used 72 vCPU-minutes."]}}